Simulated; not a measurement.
{"formula": "Pt3CuAl", "space_group": "Cmcm", "property": "relaxed structure and formation energy", "method": {"name": "r²SCAN", "program": "our DFT code", "known_error": "On alloys and other crystals with few anions or none in our tests, it missed measured formation enthalpies by 0.05 eV per atom and volumes by 1.5% on average. Its competing phases and elements may have used any of our builds. Put on one zero, their energies agreed within 0.13 meV per atom in nine of ten, but about one magnetic run in fifty ended in another state."}, "notes": ["A learned potential took the relaxation's first steps, and DFT finished it. No distortion of lower symmetry was looked for, except any that an order of spins or orbitals brings, so the crystal may be unstable against one.", "The values with spin–orbit coupling rest on a further run, with no atom moved. All the others leave it out. In our tests on six compounds, our DFT code and VASP differed by 0.01 eV per atom on average in the coupling's effect on the formation energy.", "The hull is built from a list of measured and predicted phases of these elements, in the same method. Most of those were relaxed by a learned potential and then loosely by DFT, which in a few left the potential's cell as it was.", "In our tests the cohesive energies of 22 transition metals missed by 0.4 eV per atom on average, and a compound carries its elements' errors in proportion.", "The states at the Fermi level are averaged over about 0.1 eV.", "A label such as Pt1 counts that element's sites, in the structure's order.", "The formation energy is relative to fcc Pt, fcc Cu and fcc Al.", "Our list of phases has no other structure of this formula, so none was compared."], "structure": {"cell": {"a": 3.969, "b": 17.893, "c": 3.961}, "sites": [["Pt", "4c", 0, 0.0573, 0.25], ["Pt", "4c", 0, 0.2498, 0.25], ["Pt", "4c", 0, 0.4414, 0.25], ["Cu", "4c", 0, 0.8478, 0.25], ["Al", "4c", 0, 0.6525, 0.25]], "relaxed_in": "r²SCAN", "before_relaxation": {"source": "a calculated one from the Alexandria database", "space_group": "Cmcm", "cell": {"a": 4.013, "b": 17.956, "c": 4.015}, "sites": [["Pt", "4c", 0, 0.0572, 0.25], ["Pt", "4c", 0, 0.2497, 0.25], ["Pt", "4c", 0, 0.4414, 0.25], ["Cu", "4c", 0, 0.8476, 0.25], ["Al", "4c", 0, 0.6523, 0.25]]}}, "values": {"formation_energy_eV_per_atom": -0.626, "energy_above_hull_meV_per_atom": 12, "cohesive_energy_eV_per_atom": 5.53, "band_gap_eV": 0.0, "states_at_fermi_level_per_eV_per_atom": 0.38, "unenhanced_sommerfeld_coefficient_mJ_per_K2_per_mol_of_atoms": 0.9, "density_g_per_cm3": 15.96, "volume_Å3_per_atom": 14.06, "magnetic_order": "none", "formation_energy_with_spin_orbit_eV_per_atom": -0.597, "band_gap_with_spin_orbit_eV": 0.0, "states_at_fermi_level_with_spin_orbit_per_eV_per_atom": 0.4, "dimensions_of_bonding": 3, "is_polar": false, "nearest_neighbours_Å": {"Pt–Al": 2.6, "Pt–Cu": 2.6}, "neighbours": {"Pt1": "2 Cu at 2.61 Å, 2 Al at 2.62 Å and 8 Pt (4 at 2.80, 2 at 2.85 and 2 at 2.87 Å) [cuboctahedron]", "Pt2": "4 Cu (2 at 2.64 and 2 at 2.65 Å), 4 Al at 2.64 Å and 4 Pt at 2.80 Å [cuboctahedron]", "Pt3": "2 Al at 2.60 Å, 2 Cu at 2.60 Å and 8 Pt (4 at 2.80, 2 at 2.87 and 2 at 2.88 Å) [cuboctahedron]", "Cu": "8 Pt at 2.60 to 2.65 Å and 4 Al at 2.80 Å [cuboctahedron]", "Al": "8 Pt (2 at 2.60, 2 at 2.62 and 4 at 2.64 Å) and 4 Cu at 2.80 Å [cuboctahedron]"}, "shortest_distances_of_other_pairs_Å": {"Cu–Cu": 3.96, "Al–Al": 3.96}, "lowest_mixture_of_other_formulas": [{"formula": "Pt3Al", "space_group": "P4/mbm", "share_of_atoms": 0.4, "formation_energy_eV_per_atom": -0.736, "structure_is_from": "the Materials Project"}, {"formula": "Pt4Cu3Al", "space_group": "I4/mmm", "share_of_atoms": 0.4, "formation_energy_eV_per_atom": -0.48, "structure_is_from": "Alexandria"}, {"formula": "Pt2CuAl", "space_group": "I4/mmm", "share_of_atoms": 0.2, "formation_energy_eV_per_atom": -0.758, "structure_is_from": "Alexandria"}], "energy_above_that_mixture_meV_per_atom": 12}, "notes_on_the_results": {"notes": ["The relaxed crystal is itself among the listed phases, one from Alexandria.", "No lower state came from starting with parallel spins."]}, "run_times": {"relaxation_and_ground_state": ["The learned potential PET-MAD, first guess at the structure, which DFT may not use (10 atoms): 16 s on 4 vCPUs (AMD EPYC).", "Our DFT code, r²SCAN single point, 5 runs (10 atoms): from 10 s (280 k-points, light settings) to 26 s (630 k-points) on 4 vCPUs (AMD EPYC), summing to 86 s.", "Our DFT code, r²SCAN relaxation (10 atoms, 256 k-points, 5 steps): 9 s on 16 vCPUs (AMD EPYC).", "Our DFT code, r²SCAN single point with band energies (10 atoms, 360 k-points, bands at 270 k-points): 15 s on 16 vCPUs (AMD EPYC).", "Our DFT code, r²SCAN single point with density of states (10 atoms, 160 k-points, 1,280-point k-mesh for the density of states): 11 s on 16 vCPUs (AMD EPYC).", "Our DFT code, r²SCAN+SOC single point with density of states (10 atoms, 160 k-points, 1,280-point k-mesh for the density of states): 38 s on 16 vCPUs (AMD EPYC).", "Together these used 26 vCPU-minutes."]}}